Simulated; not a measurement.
{"what": "Modifying a surface, as before an etch: OH replaced by Br, on a rearranged form of hydroxylated β-Ga₂O₃(010), with terminal OH and bridging OH", "coverage": "7 exchanges in the cell, which is 5.1 per nm², or 7/2 for each (1×1) cell of the unreconstructed face", "series": "The coverage changes, through 1, 3, 7 and 10 in the cell.", "method": "Plane-wave PAW DFT in our DFT code, with a smooth cutoff centred on 570 eV, a Γ-centred 2×2 mesh, a dipole correction, and Gaussian smearing of 0.02 eV, extrapolated to zero. Slabs and gases were relaxed in r²SCAN+rVV10. RPBE, rev-vdW-DF2 and HSE06 are single points on the r²SCAN+rVV10 structures and lattice, and of those only rev-vdW-DF2 has dispersion. The cell keeps the untreated lattice, so a modified layer can be strained. Energies have no zero-point, thermal or spin–orbit terms, and none is a barrier. Each slab's energy had a search for lower electronic states, spin-polarised ones included (a lighter one in HSE06). Each gas is the lowest of a few shapes, in each functional's own lowest spin, which needn't be the measured ground state.", "starting_surface": "Ga₄₈H₃₂O₈₈, over 137.4 Å². The slab was cut from the bulk crystal, with 6 planes, of which the lowest 2 are held. Water was split on it, at places that were sought with the learned potential PET-MAD and ranked in r²SCAN+rVV10. Its back has the same ending, which is held too. All that, and any count in its name, describes the surface as it was first made. A further search with nothing added, on learned potentials and then in DFT, found a rearranged form, which is the start here. Its energy against the first, in eV a cell, is -0.88 in r²SCAN+rVV10, +0.19 in RPBE and -0.45 in rev-vdW-DF2. Back bonds broken: 10 Ga–O. New ones: 11 Ga–O. It has 6 fewer OH and 3 more H₂O. Atoms other than H, N, O, S and halogens that lie over 1.2 Å from the first places that they best match: 7 Ga (up to 1.9 Å). A real surface needn't have this form.", "search": "Basin hopping with short anneals, on the learned potentials PET-MAD-XS and PET-MAD-S (1.6), which have no spin, tried 6,691 structures, with the added atoms on the surface, in its bonds and beneath it. From the lowest, 200 more were tried on another learned potential. The lowest from a search that began on the surface as it was first made was a start and a candidate too. The lowest structures at a neighbouring coverage (after a further search) and with other added elements were also tried here, first on a learned potential. The surface's own atoms could move, but none was added or lost beyond the exchange, which fixes only the net composition. A structure didn't count if a molecule had come off (but for a hydride that hydrogen bonds hold), if two like added atoms had bonded, if one lay among the held atoms, or if it stood over 6 Å above the starting top. DFT calculated 23 of them and relaxed 16, with PET-MAD-S choosing the optimiser's steps. The lowest in this cell needn't be the real surface's form, nor one that it can reach.", "known_errors": "This surface's values haven't been checked against measurements. On elemental metals, r²SCAN+rVV10 overbound 14 measured adatoms by a mean 12% of their bonds (0.41 eV), and RPBE erred by 5%. Against nine measured enthalpies of reactions among main-group gases, the bare electronic energies were off by a mean 2% (0.16 eV) in r²SCAN+rVV10, 8% in RPBE, 5% in rev-vdW-DF2 and 2% in HSE06. Against four of tungsten's fluorides, which also lack spin–orbit coupling, r²SCAN+rVV10 overbound by a mean 7% (0.9 eV). Removal energies haven't been checked against measurements, and aren't etch rates. They can jump by several eV between coverages, with how well the hole heals. Of about 1,600 whose remaining atoms another calculation also reached, a fifth were over 10% lower with the rest in its lowest known form. RPBE's removal energies can be far below the others'. In one test each on Si, TiN and HfO₂, relaxing the slabs in RPBE at its own volume raised them by 1, 5 and 19% (up to 0.65 eV), which closed under a fifth of that difference. A second search, twice as hard and from another seed, ended over 0.05 eV a cell above or below the first in 3 of 78 plain overlayers, and in 33 of 76 rebuilt layers. Those 33 differed by a median 3% of the mean reaction energy (0.04 eV), and four by over 10%. On the same structures and one k-point, VASP differed from our DFT code by a mean 0.7% in both 173 reaction energies (0.01 eV) and 100 removal energies (0.03 eV). Lower structures can still have been missed. A rebuilt layer's shift of levels depends on the structure that its search ended in, which all the methods share. In 76 such layers a second search moved it by a mean 22% (0.24 eV) in r²SCAN+rVV10, and by up to 2 eV, with a change of sign. It moved 78 plain overlayers' shifts by a mean 4%, and seven of those by 0.05 to 0.5 eV.", "lowest_structure_in_r²SCAN+rVV10": "Back bonds broken in the cell, besides those of the atoms that were exchanged: 11 (1 of them to the starting surface's bridging OH, NHₓ or F). Added atoms that lie beneath a neighbour: 0. Atoms other than H, N, O, S and halogens that lie over 1.2 Å from the starting places that they best match: 7 Ga (up to 2.0 Å). New bonds among the surface's own atoms: 7 Ga–O. These changes count from the rearranged start. Of the back bonds of the surface as it was first made it breaks fewer (none), so some may only undo that rearrangement. New bonds to the starting surface's terminal groups aren't counted, though those can take part. The starting surface had 3 H₂O more.", "reaction_energies_eV (negative is downhill)": [{"reaction": "OH(surface) + HBr(g) → Br(surface) + H₂O(g)", "mean_from_the_starting_surface": {"r²SCAN+rVV10": -0.38, "RPBE": -0.4, "rev-vdW-DF2": -0.4, "HSE06": -0.39}, "methods_on_its_sign": "they agree", "mean_from_3_to_7_in_the_cell": {"r²SCAN+rVV10": -0.28, "RPBE": -0.33, "rev-vdW-DF2": -0.36, "HSE06": -0.28}}, {"reaction": "OH(surface) + 1/2 Br₂(g) → Br(surface) + 1/2 O₂(g) + 1/2 H₂(g)", "mean_from_the_starting_surface": {"r²SCAN+rVV10": 1.58, "RPBE": 1.49, "rev-vdW-DF2": 1.58, "HSE06": 1.69}, "methods_on_its_sign": "they agree"}], "taking_off_an_atom": {"about": "The energy to take one atom of the surface into the gas, alone or with ligands from within 5 Å. PET-MAD-S ranked up to 12 unlike atoms that have enough within that reach, mostly with only their own and the nearest others, and DFT relaxed what the easiest of those left behind. That had no further search, so each value is an upper bound on its reaction's energy in this cell. A lone atom was taken from a modified site. Bonds and moves are net changes, since a like atom can drop into the hole. Only these products were tried.", "from_this_surface": [{"leaves_as": "GaBr₃(g)", "its_unpaired_electrons_in_r²SCAN+rVV10": 0, "energy_eV": {"r²SCAN+rVV10": 4.38, "RPBE": 1.4, "rev-vdW-DF2": 3.57, "HSE06": 3.04}, "methods_on_the_sign": "they agree", "bonds_cut": {"Ga–O": 4, "Ga–Br": 2}, "net_bonds_gained_by_the_rest": {"Ga–O": 1}, "its_ligands": "It had 1 of its 3 ligands, and took 2 from other atoms.", "atoms_tried": 10, "largest_move_of_the_rest_Å": 1.17}]}, "the_modified_layer": {"about": "All in r²SCAN+rVV10, as means over each group. For the surface's own atoms, two numbers are the values before and after the modification. Bonds are judged by distance. A back bond joins two of the starting surface's atoms, other than H and terminal groups, and counts as broken once it's 25% longer or another atom has gone into it. ICOHP (more negative for a stronger covalent bond, and not a bond energy) and the bond order ICOBI come from our DFT code's own, still provisional projection, and compare only between bonds of the same elements. Bader's charges are left out where their basins are in doubt. Löwdin's depend on the projection, and show only trends.", "added_atoms": [{"atoms": "6 Br, bonded to 1 Ga", "height_over_those_Å": 2.1, "Bader_charge_e": -0.57, "Löwdin_charge_e": -0.23, "Br–Ga": {"length_Å": 2.372, "range_Å": [2.3, 2.49], "ICOHP_eV": -5.87, "ICOBI": 0.81}}, {"atoms": "1 Br, bonded to 2 Ga", "height_over_those_Å": 1.83, "Bader_charge_e": -0.44, "Löwdin_charge_e": 0.03, "Br–Ga": {"length_Å": 2.465, "ICOHP_eV": -4.48, "ICOBI": 0.65}}], "lowest_and_highest_added_atom_over_the_starting_top_Å": [-0.18, 0.1], "mean_distance_to_the_nearest_like_added_atom_Å": {"Br": 3.89}, "the_surface's_atoms": [{"atoms": "8 Ga, bonded to 1 Br of the added atoms", "rise_Å": 0.08, "Bader_charge_e": [1.99, 1.87], "change_of_Löwdin_charge_e": -0.16, "back_bonds_an_atom": {"before": 4.6, "kept": 2.2, "broken": 1.4, "lost_in_the_exchange": 1.0, "new": {"O": 0.9}}, "kept_back_bonds": {"to": "O", "length_Å": [1.912, 1.887], "ICOHP_eV": [-5.24, -5.33], "ICOBI": [0.528, 0.549]}}], "broken_back_bonds_in_the_cell": 11}, "levels_eV": {"about": "The edges are the highest filled and lowest empty levels on the mesh, from the vacuum over the top face. The whole slab's are often states of its untreated back, so the upper half's take only levels with a third or more of their weight above about the starting slab's middle, and can jump by 1 eV or more as a level crosses that share. They are a thin slab's, which may be surface states, and aren't the bulk's ionisation energy or electron affinity.", "edges": {"r²SCAN+rVV10": {"before": {"whole_slab": [-6.31, -2.84], "upper_half": [-6.39, -2.84]}, "after": {"whole_slab": [-7.23, -4.36], "upper_half": [-7.23, -4.36]}}, "HSE06": {"before": {"whole_slab": [-7.13, -2.46], "upper_half": [-7.17, -2.46]}, "after": {"whole_slab": [-7.76, -3.99], "upper_half": [-7.76, -3.99]}}}, "rise_of_the_vacuum_level_over_the_held_atoms'_potential": {"r²SCAN+rVV10": 1.6, "RPBE": 1.57, "rev-vdW-DF2": 1.47, "HSE06": 1.62}}, "other_structures": {"others_that_r²SCAN+rVV10_relaxed_to_within_0.01_to_0.2_eV_a_cell": 5, "some_with_other_sites_or_bonds (which needn't be the next lowest)": [{"r²SCAN+rVV10_energy_above_this_one_eV_a_cell": 2.47, "added_atoms": "4 Br bonded to 1 Ga; 2 Br bonded to 2 Ga; 1 Br held by hydrogen bonds alone. Broken bonds of the surface's own: 0."}]}, "structure": {"about": "Relaxed in r²SCAN+rVV10, in Cartesian Å, and without its 104 deepest atoms.", "cell": [[11.595, 0.0, 0.0], [-2.913, 11.854, 0.0], [0.0, 0.0, 31.0]], "added": ["Br 3.97 11.75 13.87", "Br 10.53 0.07 13.87", "Br 9.47 3.94 13.83", "Br 4.63 7.88 13.73", "Br -1.14 7.89 13.71", "Br 4.46 3.92 13.63", "Br -0.01 11.85 13.59"], "others": ["H 1.48 4.04 13.75", "O 1.28 4.09 12.81", "H 8.24 9.95 12.53", "H 6.15 2.20 12.50", "H 5.61 5.59 12.47", "H 3.27 6.45 12.46", "H 9.06 6.28 12.44", "H 2.43 9.62 12.43", "H 0.51 5.38 12.31", "H 0.39 2.75 12.26", "Ga 10.11 1.12 11.86", "Ga 4.42 10.80 11.83", "Ga -1.25 10.78 11.76", "Ga 4.16 1.08 11.75", "Ga 2.88 4.04 11.72", "O 8.71 9.89 11.69", "O 2.85 6.02 11.68", "O 5.81 1.87 11.65", "O 8.62 5.91 11.64", "O 5.90 6.02 11.63", "O 0.02 5.92 11.60", "O 5.94 9.79 11.60", "Ga 8.83 3.96 11.58", "O 2.87 9.75 11.57", "O 0.03 2.13 11.56", "O 8.57 2.06 11.56", "Ga 5.61 7.92 11.55", "Ga -0.18 7.80 11.53", "O 0.16 9.66 11.50", "O 2.77 2.16 11.45", "O 10.14 0.08 10.30", "O 4.30 0.01 10.25", "O -1.40 11.82 10.25", "O 4.38 11.77 10.25", "Ga 7.30 10.02 10.22", "O 7.35 3.88 10.22", "Ga 7.21 1.84 10.22", "O 7.10 8.00 10.19", "Ga 1.38 1.92 10.18", "Ga 5.77 4.85 10.18", "O 4.14 4.08 10.17", "Ga 1.50 9.93 10.16", "Ga 8.64 6.99 10.14", "Ga 2.88 7.00 10.12", "O 1.28 7.92 10.10", "Ga -0.01 4.86 10.09", "O 1.57 3.94 10.07", "O 9.97 4.01 10.07", "O -1.35 7.83 10.06", "O 4.47 7.89 10.06"]}, "run_times": ["r²SCAN+rVV10 relaxation of the starting surface in our DFT code, with other functionals' single points, 2 runs (168 atoms): 1,103 to 1,606 s each on 16 vCPUs (AMD EPYC, Intel Xeon Platinum 8488C).", "r²SCAN+rVV10 relaxations of a gas in our DFT code, with other functionals' single points, 6 runs (2 to 4 atoms): 29 to 800 s each on 8 vCPUs (AMD EPYC, Intel Xeon).", "relaxations with the treatment undone, on the learned potential PET-MAD-S (1.6): 647 s on 16 vCPUs (AMD EPYC 9755).", "HSE06 single points in our DFT code, from r²SCAN+rVV10's states, 2 runs (161 to 168 atoms): 64 to 91 s each on one H100.", "basin hopping on the learned potentials PET-MAD-XS and PET-MAD-S (1.6), 4 runs (161 atoms): 3,301 to 4,470 s each on 16 vCPUs (AMD EPYC, Intel Xeon).", "random changes to structures, with no calculation: 11 s on 4 vCPUs (Intel Xeon).", "relaxations with a learned potential, and not DFT, 2 runs (161 atoms): 3 to 17 s each on one shared H100.", "r²SCAN+rVV10 relaxations of a coverage's candidates in our DFT code, with other functionals' single points, 2 runs (161 atoms): 1,748 to 6,674 s each on 16 vCPUs (AMD EPYC 9755).", "r²SCAN+rVV10 relaxations of the surfaces that products leave behind, in our DFT code, with other functionals' single points (157 atoms): 1,932 s on 16 vCPUs (AMD EPYC 9755)."]}